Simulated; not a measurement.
{"formula": "Ti2N", "space_group": "P4_2/mnm", "property": "dilute substitutional solute", "of": {"solute": "Nb", "on_the_site_of": "Ti"}, "method": {"name": "r²SCAN supercell, relaxed in a fixed cell and corrected for its strain", "program": "dft", "known_error": "In pure non-magnetic metals, plain r²SCAN missed 22 measured heats of solution by 0.13 eV on average and up to 0.5, 32 changes of volume by 0.6 Å³ and up to 3.8, with transition metals' the worst, and 18 bindings with a vacancy by 0.07 eV and up to 0.2, and all three heats at saturation were 0.3 to 0.7 eV too high; no compound was checked."}, "notes": ["One atom of Nb took the place of one of Ti in a supercell of 72 atoms that repeats every 9.9 Å, and the atoms were relaxed in the fixed cell.", "No site between the atoms was calculated. Each relaxation kept its starting symmetry, so a lower form with less would have been missed. Zero-point motion and the entropy of vibrations are left out."], "structure": {"cell": {"a": 4.935, "c": 3.022}, "sites": [["Ti", "4f", 0.2968, 0.2968, 0], ["N", "2a", 0, 0, 0]], "relaxed_in": "r²SCAN", "starting_structure": "a measured one from the Crystallography Open Database"}, "values": {"replaces": "Ti", "heat_of_solution_from_its_element_eV": 0.32, "chemical_potential_of_the_replaced_atom_for_that_heat_from_its_element_eV": -0.37, "heat_of_solution_at_saturation_eV": 0.32, "change_of_volume_Å3_per_solute_atom": 2.1}, "ground_state": {"method": "r²SCAN", "program": "dft", "energy_above_hull_meV_per_atom": 0, "magnetic_order": "none"}, "notes_on_the_results": {"notes": ["Its heat of solution on Ti is 0.32 eV, counted from bcc Nb (space group Im-3m). That is for the growth of the host that favours the solute most, with a chemical potential, counted from the element at 0 K, of −0.37 eV for Ti, in equilibrium with solid Ti₆N₅ from Alexandria. None of the compounds of Nb that were calculated would form first in that growth, so the heat at saturation is the same. The higher that is, the less dissolves there. The other elements' sites weren't calculated, and may be cheaper.", "Relaxing moves the nearest atoms: 3 N by 0.05 Å outwards on average. By the cell's stress and the host's bulk modulus, each atom of Nb would swell the crystal by 2.1 Å³, or 17% of a mean atom's volume. The Nb has next to no moment."]}, "run_times": {"this_property": ["Choice of a supercell: 2 s on 16 vCPUs (AMD EPYC).", "r²SCAN single point, 3 runs (6 atoms, 2,400 k-points): 6 to 20 s each on 4 vCPUs (AMD EPYC), summing to 46 s.", "r²SCAN single point, 2 runs (72 atoms): 62 s (16 k-points, spin-polarised) and 3.2 min (200 k-points) on 16 vCPUs (AMD EPYC).", "r²SCAN relaxation in a fixed cell, 2 runs (72 atoms, 16 k-points): 41 s (4 steps) and 56 s (5 steps) on 16 vCPUs (AMD EPYC).", "Together these used 97 vCPU-minutes.", "Its runs, timed or not, include those on the perfect crystal, but not any shared ones behind its elements' energies and its competing phases."]}}